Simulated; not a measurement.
{"formula": "Ti2WZn", "space_group": "P4/mmm", "property": "plasma frequency and Fermi velocity", "method": {"name": "r²SCAN", "program": "The DFT code and BoltzTraP2 26.3.1", "known_error": "In our tests on 28 metals, its plasma frequencies missed the measured ones by 13% in the median and were mostly too high, most of all in the magnets Fe and FeSn, at 1.7 and 2.6 times the measured."}, "notes": ["BoltzTraP2 interpolated the bands from 726 irreducible k-points. The sums over the Fermi surface are at 300 K, without spin–orbit coupling. The plasma frequency is Drude's, unscreened. All electrons are taken to have one mean free path λ, which isn't calculated. Correlations that make electrons heavier are left out."], "structure": {"cell": {"a": 3.214, "c": 6.107}, "sites": [["Ti", "2g", 0, 0, 0.24], ["W", "1c", 0.5, 0.5, 0], ["Zn", "1d", 0.5, 0.5, 0.5]], "relaxed_in": "r²SCAN", "starting_structure": "a calculated one from the Alexandria database"}, "values": {"plasma_frequency_eV": 4.39, "rms_fermi_velocity_1e5_m_per_s": 3.73, "resistivity_times_mean_free_path_1e-16_ohm_m2": 9.97, "lowest_plasma_frequency_eV": 3.63, "highest_plasma_frequency_eV": 4.73, "resistivity_times_mean_free_path_along_best_axis_1e-16_ohm_m2": 8.59, "resistivity_times_mean_free_path_along_worst_axis_1e-16_ohm_m2": 14.7}, "ground_state": {"method": "r²SCAN", "program": "dft", "energy_above_hull_meV_per_atom": 20, "magnetic_order": "none"}, "notes_on_the_results": {"notes": ["The plasma frequency is 4.73 eV in the ab plane and 3.63 along c, with a root mean square of 4.39. On their own k-mesh, these sums have 0.84 states per eV and atom at the Fermi level.", "The resistivity times λ is 8.59 × 10⁻¹⁶ Ω m² in the ab plane and 14.7 along c, with a harmonic mean of 9.97."]}, "run_times": {"this_property": ["r²SCAN single point with band energies, 5 runs (4 atoms, 720 k-points): from 6 s (bands at 126 k-points) to 12 s (bands at 320 k-points) on 4 vCPUs (AMD EPYC), summing to 47 s.", "BoltzTraP2, band interpolation and Boltzmann transport, 3 runs (4 atoms): from 5 s (5 bands, 126 irreducible k-points) to 8 s (6 bands, 726 irreducible k-points) on 4 vCPUs (AMD EPYC), summing to 18 s.", "Together these used 4.3 vCPU-minutes."]}}